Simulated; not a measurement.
{"formula": "GaAsO4", "space_group": "P3_121", "property": "phonon spectrum", "method": {"name": "harmonic phonons by finite displacements in r²SCAN", "program": "The DFT code for the forces and phonopy 4.13 for the dynamical matrices, with our own scripts for the force constants, their interpolation and the sums", "known_error": "In our tests of r²SCAN on insulators without moments, the highest optical frequency at Γ, without any longitudinal shift, was typically 1.3% from the measured one (91 crystals) and the entropy at 298 K 1.2% (62), with nine in ten within about 6 and 4%, but one soft polar mode was 30% too low. Those tests had phonopy's usual interpolation, and not this one, which hasn't been tested against measurement. It's least sure for the softest sound waves, which it can make too stiff or too soft, and so for the displacements, above all in layers, chains or molecules."}, "notes": ["The force constants are from frozen waves at 4 distinct wavevectors, on a superlattice that is at least 9 Å across.", "The LO–TO splitting is from Born charges and ε∞ found by perturbation theory with r²SCAN.", "The optical frequencies at Γ are without the shift of the longitudinal modes.", "On a superlattice under 10 Å across the displacements may be off by 5% or more, since it has few of the long waves on which they rest.", "The sums over the modes are given whether or not the crystal survives to each temperature, and leave out anharmonicity and thermal expansion.", "An instability between the calculated wavevectors could be missed, as could a weak one to a uniform strain.", "The Debye temperature is that of a Debye spectrum with the same mean frequency, and can lie far from the usual one, which rests on the sound waves.", "The remaining notes are on the crystal's structure and ground state.", "The gap in r²SCAN is typically 20 to 30% too narrow, by our tests."], "structure": {"cell": {"a": 4.999, "c": 11.441}, "sites": [["Ga", "3a", 0.4511, 0, "1/3"], ["As", "3b", 0.4492, 0, "5/6"], ["O", "6c", 0.0801, 0.6826, 0.2835], ["O", "6c", 0.1015, 0.7044, 0.7949]], "relaxed_in": "r²SCAN", "starting_structure": "a measured one from the Crystallography Open Database"}, "values": {"has_imaginary_modes": false, "highest_frequency_cm-1": 963, "optical_frequencies_at_gamma_cm-1": [44, 82, 82, 113, 113, 122, 125, 130, 130, 161, 177, 177, 199, 213, 213, 239, 239, 255, 285, 292, 292, 300, 300, 316, 325, 333, 333, 422, 436, 436, 492, 492, 498, 528, 543, 552, 552, 562, 562, 842, 848, 848, 863, 863, 867, 867, 922, 922, 923, 958, 958], "highest_longitudinal_frequency_at_gamma_cm-1": 963, "frequencies_at_zone_boundary_cm-1": {"A": [31, 31, 41, 45, 66, 66, 106, 106, 123, 135, 135, 142, 163, 168, 168, 211, 218, 218, 247, 248, 248, 288, 291, 291, 294, 312, 312, 330, 330, 334, 424, 424, 456, 468, 514, 514, 546, 546, 554, 558, 558, 565, 844, 844, 850, 861, 865, 865, 922, 923, 923, 957, 961, 961], "M": [55, 65, 69, 84, 84, 101, 112, 113, 119, 131, 144, 146, 160, 172, 184, 184, 198, 203, 236, 242, 248, 270, 277, 295, 303, 306, 310, 315, 325, 333, 436, 446, 467, 492, 493, 515, 522, 546, 553, 554, 560, 575, 851, 856, 860, 861, 866, 869, 912, 915, 919, 938, 947, 957], "L": [64, 65, 73, 76, 83, 88, 112, 112, 126, 138, 150, 159, 160, 163, 174, 184, 186, 210, 235, 247, 251, 266, 273, 296, 305, 307, 311, 312, 324, 332, 439, 442, 469, 488, 499, 508, 528, 546, 547, 558, 563, 574, 851, 854, 862, 863, 866, 866, 912, 914, 920, 938, 947, 957]}, "dispersion_cm-1": {"(ζ, 0, 0)": {"ζ = 0": [0, 0, 0, 44, 82, 84, 113, 113, 122, 125, 130, 130, 161, 177, 181, 199, 213, 222, 239, 241, 255, 285, 292, 299, 300, 309, 316, 325, 333, 355, 422, 436, 436, 492, 498, 503, 528, 543, 552, 562, 562, 566, 842, 848, 860, 863, 867, 867, 919, 922, 923, 949, 958, 959], "ζ = 1/4*": [44, 48, 68, 74, 77, 89, 108, 113, 121, 133, 142, 149, 159, 167, 170, 186, 202, 214, 237, 242, 254, 281, 287, 295, 298, 306, 315, 321, 329, 341, 436, 439, 450, 488, 500, 509, 527, 536, 556, 557, 564, 572, 849, 850, 861, 864, 865, 868, 916, 919, 921, 944, 948, 957], "ζ = 1/2": [55, 65, 69, 84, 84, 101, 112, 113, 119, 131, 144, 146, 160, 172, 184, 184, 198, 203, 236, 242, 248, 270, 277, 295, 303, 306, 310, 315, 325, 333, 436, 446, 467, 492, 493, 515, 522, 546, 553, 554, 560, 575, 851, 856, 860, 861, 866, 869, 912, 915, 919, 938, 947, 957]}, "(ζ, ζ, 0)": {"ζ = 0": [0, 0, 0, 44, 82, 84, 113, 113, 122, 125, 130, 130, 161, 177, 181, 199, 213, 222, 239, 241, 255, 285, 292, 299, 300, 309, 316, 325, 333, 355, 422, 436, 436, 492, 498, 503, 528, 543, 552, 562, 562, 566, 842, 848, 860, 863, 867, 867, 919, 922, 923, 949, 958, 959], "ζ = 1/3*": [66, 81, 81, 82, 93, 93, 112, 112, 131, 134, 138, 138, 156, 180, 182, 182, 190, 190, 242, 250, 250, 264, 264, 288, 307, 307, 319, 321, 321, 326, 445, 459, 459, 487, 487, 513, 536, 536, 554, 558, 566, 566, 855, 859, 859, 860, 868, 868, 905, 916, 916, 946, 948, 948], "ζ = 1/2": [55, 65, 69, 84, 84, 101, 112, 113, 119, 131, 144, 146, 160, 172, 184, 184, 198, 203, 236, 242, 248, 270, 277, 295, 303, 306, 310, 315, 325, 333, 436, 446, 467, 492, 493, 515, 522, 546, 553, 554, 560, 575, 851, 856, 860, 861, 866, 869, 912, 915, 919, 938, 947, 957]}, "(0, 0, ζ)": {"ζ = 0": [0, 0, 0, 44, 82, 82, 113, 113, 122, 125, 130, 130, 161, 177, 177, 213, 213, 223, 239, 239, 255, 291, 292, 292, 300, 300, 316, 327, 333, 333, 422, 436, 436, 492, 492, 522, 543, 552, 552, 556, 562, 562, 842, 848, 848, 863, 863, 867, 922, 922, 923, 958, 958, 963], "ζ = 1/4*": [17, 20, 35, 40, 65, 86, 106, 113, 119, 129, 134, 138, 161, 168, 177, 212, 214, 222, 241, 243, 253, 291, 291, 292, 293, 307, 315, 328, 332, 334, 422, 428, 446, 478, 505, 520, 544, 549, 553, 556, 560, 564, 843, 846, 849, 862, 864, 866, 922, 923, 923, 957, 960, 963], "ζ = 1/2": [31, 31, 41, 45, 66, 66, 106, 106, 123, 135, 135, 142, 163, 168, 168, 211, 218, 218, 247, 248, 248, 288, 291, 291, 294, 312, 312, 330, 330, 334, 424, 424, 456, 468, 514, 514, 546, 546, 554, 558, 558, 565, 844, 844, 850, 861, 865, 865, 922, 923, 923, 957, 961, 961]}}, "density_of_states": {"bin_width_cm-1": 50, "percent_of_modes": [1, 10, 10, 10, 6, 8, 10, 0, 4, 5, 7, 7, 0, 0, 0, 0, 1, 10, 9, 2]}, "mean_frequency_cm-1": 420, "mean_frequency_by_element_cm-1": {"Ga": 247, "As": 334, "O": 485}, "debye_temperature_of_the_mean_frequency_K": 806, "widest_gap_cm-1": 267, "branch_groups": [{"branches": 18, "range_cm-1": [0, 223], "kinetic_energy_percent": {"O": 49, "Ga": 30, "As": 21}}, {"branches": 12, "range_cm-1": [234, 355], "kinetic_energy_percent": {"O": 65, "As": 21, "Ga": 15}}, {"branches": 12, "range_cm-1": [422, 575], "kinetic_energy_percent": {"O": 74, "Ga": 14, "As": 12}}, {"branches": 6, "range_cm-1": [842, 869], "kinetic_energy_percent": {"O": 86, "As": 14}}, {"branches": 3, "range_cm-1": [905, 923], "kinetic_energy_percent": {"O": 96}}, {"branches": 3, "range_cm-1": [938, 963], "kinetic_energy_percent": {"O": 87, "As": 12}}], "zero_point_energy_meV_per_atom": 78.1, "vibrational_free_energy_meV_per_atom": {"50 K": 78, "100 K": 76, "200 K": 66, "298 K": 49, "600 K": -36, "1000 K": -201}, "vibrational_entropy_J_per_K_mol_atoms": {"50 K": 1.8, "100 K": 5.7, "200 K": 13.2, "298 K": 19.5, "600 K": 33.6, "1000 K": 45.5}, "isochoric_heat_capacity_J_per_K_mol_atoms": {"50 K": 3.5, "100 K": 8.0, "200 K": 14.0, "298 K": 17.6, "600 K": 22.3, "1000 K": 23.9}, "isochoric_specific_heat_at_298_K_J_per_g_K": 0.505, "mean_on_site_force_constant_N_per_m": {"Ga": 376, "As": 813, "O": 307}, "rms_displacement_along_one_axis_at_298_K_Å": {"Ga": 0.09, "As": 0.085, "O": 0.114}, "rms_displacement_along_one_axis_at_0_K_Å": {"Ga": 0.04, "As": 0.037, "O": 0.062}, "rms_displacement_by_axis_at_298_K_Å": {"Ga": {"c": 0.086, "perpendicular to c": 0.091}, "As": {"c": 0.082, "perpendicular to c": 0.087}, "O": {"c": 0.109, "perpendicular to c": 0.116}}}, "measured": ["Measured: heat capacity 118.26 J/(mol K) (298 K)."], "ground_state": {"method": "r²SCAN", "program": "dft", "energy_above_hull_meV_per_atom": 0, "magnetic_order": "none"}, "notes_on_the_results": {"notes": ["For the interpolation, each force constant, apart from the dipoles' part, which is summed by Ewald's method, is shared among its pair's periodic images, with weights that fall as the seventh power of their distance, and the shares are then adjusted to meet Born and Huang's conditions of rotational invariance and zero stress. That leaves the modes at the superlattice's own wavevectors as they were calculated.", "The zone's boundary is listed only where a wave doubles the cell. The softest mode there has 35% of its kinetic energy on Ga, 35% on As and 30% on O, and moves the atoms mostly perpendicular to c.", "The dispersion's lines are in the reciprocal axes of the conventional cell, and run from Γ up to the wave that doubles the primitive cell. A point with * is interpolated, which is least sure for the lowest branches, and can make a real mode imaginary, or an imaginary one real. At ζ = 0 the longitudinal modes have their shift for that direction. On a superlattice under 10 Å across, a low mode with * can be off by half or more, as one was in our test of HfVGe."]}, "run_times": {"this_property": ["r²SCAN single point (18 atoms, 72 k-points): 30 s on 4 vCPUs (Intel Xeon).", "r²SCAN single point, 84 runs: from 9 s (18 atoms, 72 k-points) to 54 s (36 atoms, 36 k-points) on 16 vCPUs, summing to 42 min.", "r²SCAN DFPT permittivity and Born charges with their ground state (18 atoms, 50 k-points, 72-point k-mesh for the field's response in a reduced basis): 2.2 min on 16 vCPUs (AMD EPYC).", "phonopy, phonon spectrum and thermal properties from given force constants (18 atoms): 5 s on 4 vCPUs (AMD EPYC).", "phonopy, phonon spectrum and thermal properties from given force constants (18 atoms): 52 s on 1 vCPU (Intel Xeon).", "phonopy, phonon density of states from given force constants (18 atoms): 14 s on 1 vCPU (Intel Xeon).", "phonopy, phonon dispersion from given force constants (18 atoms): 1 s on 1 vCPU (Intel Xeon).", "Together these used 12 vCPU-hours."]}}